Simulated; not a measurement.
{"formula": "Mn3O4", "space_group": "I4_1/amd", "property": "the electronic and static permittivities, Born charges and optical vibrations at Γ", "method": {"name": "the dielectric response, starting from the crystal as relaxed in HSEsol", "program": "our DFT code", "run_in": "HSEsol", "as_run": ["Our DFT code calculated the response to a field and the vibrations at Γ by perturbation theory in HSEsol, for the relaxed crystal, in its magnetic order and averaged over that order's domains. The force constants come from a coarser k-mesh than usual, on which soft polar vibrations come out too soft."], "by_quantity": ["birefringence: HSEsol, of the electrons alone, at long wavelengths; in size", "refractive index: HSEsol, of the electrons alone, at long wavelengths"], "in_general": "Perturbation theory gives the electronic permittivity and, except in most magnets, the Born charges. Where it can't take the ground state's functional, another stands in. Harmonic vibrations give the ions' part. Against measurements, r²SCAN's electronic permittivity was typically 5% off (HSE06's 2%), at worst 31% high or 66% low, and the top frequency 3%. Across 120 crystals, r²SCAN's static permittivity was typically 4% off below 20, and 21% above. Our DFT code gives the electrons' response and force constants. A repeat uses VASP. Our own scripts take slopes where runs give only forces or Berry phases, impose symmetry and sum rules, find the modes, and apply Gonze and Lee's formulas."}, "notes": ["Our DFT code calculated the response to a field and the vibrations at Γ by perturbation theory in HSEsol, for the relaxed crystal, in its magnetic order and averaged over that order's domains. The force constants come from a coarser k-mesh than usual, on which soft polar vibrations come out too soft."], "structure": {"origin_choice": 2, "cell": {"a": 5.702, "c": 9.383}, "sites": [["Mn", "4a", 0, 0.75, 0.125], ["Mn", "8d", 0, 0, 0.5], ["O", "16h", 0, 0.0285, 0.2579]], "relaxed_in": "HSEsol", "starting_structure": "a measured one from the Crystallography Open Database"}, "values": {"electronic_permittivity": 4.75, "static_permittivity": 11.0, "refractive_index": 2.18, "birefringence": 0.269, "lowest_optical_vibration_at_Γ_in_cm⁻¹": 127, "highest_vibration_at_Γ_without_the_longitudinal_shift_in_cm⁻¹": 686, "highest_vibration_at_Γ_with_the_longitudinal_shift_in_cm⁻¹": 734}, "notes_on_the_results": {"notes": ["Electronic permittivity ε∞, with the ions held: 5.13 in the plane of a and b and 3.99 along c, with a mean of 4.75. Well below the gap and above the vibrations, the mean gives a refractive index of 2.180, and the birefringence is 0.269, with the lower index for a field along c.", "Born charges in e, as means over directions: Mn1 +2.31, Mn2 +3.07 (principal values +2.28, +2.31 and +4.63), O −2.12 (principal values −2.52, −2.13 and −1.69).", "Static permittivity, with the ions free and the cell held: 10.7 in the plane of a and b and 11.7 along c, with a mean of 11.0. Of the 6.28 that the ions add to the mean, 2.19 comes from the vibration at 504 cm⁻¹ (kinetic energy 67% O and 33% Mn), 2.16 from that at 292 cm⁻¹ (72% O and 28% Mn) and 0.52 from that at 243 cm⁻¹ (51% Mn and 49% O). The lowest vibration that adds 0.1 or more is at 127 cm⁻¹ (81% Mn and 19% O), and adds 0.15. The polar vibrations' mean frequency, weighted by what each adds and taken over inverse squares, is 306 cm⁻¹.", "Optical vibrations at Γ, without the longitudinal shift, run from 127 to 686 cm⁻¹, and number 39. The lowest one's kinetic energy is 81% Mn and 19% O, and the highest one's 100% O. With the field that a long polar wave brings, the highest frequency in any direction is 734 cm⁻¹, and that vibration's kinetic energy is 70% O and 30% Mn."]}, "run_times": {"this_calculation": ["Our DFT code, HSEsol DFPT Γ-point phonons with their ground state (14 atoms, 3×3×3 k-mesh, spin-polarised): 81 min on 16 vCPUs (Intel Xeon).", "Our DFT code, HSEsol single point (14 atoms, 4×4×4 k-mesh, spin-polarised): 2.0 min on 16 vCPUs (AMD EPYC).", "Our DFT code, HSEsol DFPT permittivity and Born charges with their ground state (14 atoms, 4×4×4 k-mesh, 4×4×4 k-mesh for the field's response in a reduced basis, 3×3×3 k-mesh for the exact exchange in that response, spin-polarised): 34 min on 32 vCPUs (Intel Xeon).", "Together these used 40 vCPU-hours."]}}